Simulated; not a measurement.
{"formula": "KCeSiS4", "space_group": "P2_1", "property": "a calculation that gave no result", "of": {"calculation": "harmonic phonons", "settings": {"functional": "r2SCAN", "listed": true}}, "method": {"name": "harmonic phonons, for the crystal as relaxed in r²SCAN+rVV10", "program": "dft"}, "notes": ["The remaining notes are on the crystal's structure and ground state.", "r²SCAN leaves the 4f electron of trivalent Ce at the Fermi level, which can make an insulator a metal. A partly filled 4f shell has several states in r²SCAN, and a calculation can end in one that is up to 0.1 eV per atom above the lowest.", "r²SCAN+rVV10 can choose the wrong magnetic order, or give one to a crystal that really has none."], "caution": "The crystal's structure or ground state is in some doubt; see the notes after the results.", "structure": {"cell": {"a": 6.536, "b": 6.608, "c": 8.562, "beta": 107.62}, "sites": [["K", "2a", 0.2253, 0, 0.4328], ["Ce", "2a", 0.2663, 0.0172, 0.9456], ["Si", "2a", 0.2876, 0.4887, 0.1874], ["S", "2a", 0.0935, 0.4893, 0.3429], ["S", "2a", 0.1003, 0.4556, 0.9366], ["S", "2a", 0.4829, 0.7516, 0.2205], ["S", "2a", 0.4852, 0.7495, 0.7659]], "relaxed_in": "r²SCAN+rVV10", "starting_structure": "a calculated one from the Materials Project"}, "ground_state": {"method": "r²SCAN+rVV10", "program": "dft", "energy_above_hull_meV_per_atom": 0, "magnetic_order": "ferromagnetic", "kind_of_order_is_decided_in_this_method": false}, "notes_on_the_results": {"notes": ["It was stopped before it finished.", "The remaining notes are on the crystal's structure and ground state.", "The magnetic order is undecided, since the lowest states are too close to rank with confidence.", "The gap depends on the order: in r²SCAN+rVV10 and on the same k-points, another state, with opposed spins and no net moment, has a gap that is 0.06 eV wider.", "Beside the open 4f shell of trivalent Ce, the gap in r²SCAN+rVV10 usually opens at the 4f levels, and one of this size was typically a third of HSE06's in our tests."]}, "run_times": {"this_calculation": ["r²SCAN+rVV10 single point, 43 runs (14 atoms, 192 k-points, spin-polarised): 12 to 29 min each on 16 vCPUs (AMD EPYC), summing to 15 h.", "r²SCAN+rVV10 single point, with its SCF unconverged, 160 runs (spin-polarised): from 16 min (14 atoms, 192 k-points) to 65 min (28 atoms, 96 k-points) on 16 vCPUs (AMD EPYC), summing to 93 h.", "PBEsol+U single point, 2 runs (14 atoms, 24 k-points, spin-polarised): 40 s to 3.9 min each on 4 vCPUs (AMD EPYC).", "PBEsol+U single point (14 atoms, 120 k-points, spin-polarised): 1.9 min on 16 vCPUs (AMD EPYC).", "PBEsol+U search for the lowest filling of the orbitals (14 atoms, 12 k-points, spin-polarised, light settings): 2.5 min on 4 vCPUs (AMD EPYC).", "PBEsol+U relaxation (14 atoms, 24 k-points, spin-polarised, 7 steps): 94 s on 16 vCPUs (AMD EPYC).", "Together these used 1734 vCPU-hours."]}}